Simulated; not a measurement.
{"material": "amorphous Sn₀.₉Ta₀.₁O₂.₀₅ on GaN", "family": "amorphous insulators on GaN and silicon carbide", "design": {"channel": "GaN", "host": "Sn", "guest": "Ta", "share": 0.1, "nitrogen": 0}, "what": "one cell of amorphous Sn₀.₉Ta₀.₁O₂.₀₅", "formula": "Sn32Ta4O74", "method": "Quenched from the melt with the learned potential PET-MAD, which also gave the vibrations, and relaxed with its cell in r²SCAN (our DFT code). The gap with vibrations is from one snapshot, so its difference from the gap at rest is noisy. A gap is at Γ. It passes over one filled level for every 20 anions, and up to as many empty ones that are spread over fewer than ten atoms. The optical permittivity is from r²SCAN in VASP.", "check_against_measurements": {"summary": "Barriers for holes were compared with 18 photoemission values from three groups, mostly of simple oxides on GaN. A change of insulator within one group's values was 0.63 eV off, against 1.03 eV for predicting no change, but among the metal oxides alone it was hardly better than predicting no change. Barriers for electrons failed the same check (1.6 eV off, no better than no change), and oxynitrides, the interface's own dipole and the other properties are unchecked.", "properties": {"barrier for holes": {"bar": "missed, with an error in a change of 0.63 eV, where 0.5 was allowed and predicting no change gives 1.03", "least_change_taken_as_resolved": "0.65 eV"}}, "failed": {"barrier for electrons": "an error in a change of 1.63 eV, against a bar of 0.50 and 1.60 for predicting no change"}}, "known_limit": "Against 12 measured cases on GaN and SiC, ten of this method's conduction edges were within about 0.8 eV, as often high as low. MgO's was about 3 eV too low, and that of an oxide of Al and Ti 1.5 eV too high. So a change in the barrier for electrons between insulators was no better than predicting none.", "caveats": ["By our own rule, a cell is partly crystallised if its cations' strongest Bragg peak is over half a perfect crystal's. Glassy ones have 0.15 to 0.4 of it, and some lie between.", "The hybrid's gaps of these glasses can miss those of real films by about 2 eV either way. Silica's is 9.9 eV against a measured 8.9 (Afanas'ev and Stesmans, 2000), and MgO's barriers on GaN are 2.3 eV for holes and 0.1 for electrons, against a measured 1.2 and 2.8 (Supardan and colleagues, 2019)."], "quench_ps": 14.1, "partly_crystallised": false, "density_g_cm3": 6.227, "optical_permittivity_zz": 3.953, "gap_ev": {"r2scan": 1.807, "hse06": 2.855, "dielectric_dependent_pbe0": 3.619, "dielectric_dependent_pbe0_with_vibrations": 3.54}, "cations": {"Sn": {"anions_around": 5.781, "median_bond_angstrom": 2.063}, "Ta": {"anions_around": 5.25, "median_bond_angstrom": 1.98}}, "largest_force_left_ev_angstrom": 0.056, "structure_from_learned_potential": {"lattice_angstrom": [[11.563, 0.0, 0.0], [0.0, 11.563, 0.0], [0.0, 0.0, 11.563]], "sites_fractional": [["Sn", 0.5636, 0.5599, 0.4985], ["O", 0.5862, 0.2191, 0.8525], ["O", 0.9637, 0.4946, 0.3385], ["Sn", 0.5702, 0.8409, 0.0647], ["O", 0.7476, 0.8413, 0.7134], ["O", 0.8715, 0.9328, 0.3792], ["O", 0.0844, 0.7798, 0.1905], ["Ta", 0.8922, 0.5087, 0.4926], ["O", 0.3635, 0.3325, 0.7669], ["O", 0.7017, 0.6164, 0.7987], ["O", 0.9716, 0.7356, 0.7215], ["O", 0.701, 0.0969, 0.2992], ["O", 0.0009, 0.1857, 0.7088], ["O", 0.3634, 0.8102, 0.4885], ["O", 0.9467, 0.5937, 0.8815], ["Sn", 0.3106, 0.1802, 0.1404], ["O", 0.9563, 0.2064, 0.3126], ["O", 0.6015, 0.2595, 0.4368], ["Sn", 0.257, 0.815, 0.1646], ["Sn", 0.0929, 0.6058, 0.7799], ["O", 0.3511, 0.0868, 0.814], ["Sn", 0.5867, 0.1298, 0.1528], ["Sn", 0.7027, 0.1418, 0.7634], ["O", 0.1679, 0.8865, 0.0284], ["Ta", 0.6309, 0.8633, 0.6042], ["O", 0.3422, 0.3154, 0.029], ["O", 0.5219, 0.6946, 0.9814], ["O", 0.3783, 0.3356, 0.4368], ["O", 0.617, 0.7185, 0.5366], ["Sn", 0.0485, 0.808, 0.5851], ["Sn", 0.036, 0.6842, 0.3313], ["O", 0.7495, 0.7118, 0.9944], ["O", 0.9117, 0.3649, 0.1283], ["O", 0.7324, 0.1599, 0.0582], ["Sn", 0.8314, 0.7314, 0.8254], ["Sn", 0.1241, 0.0761, 0.6454], ["O", 0.8641, 0.7066, 0.3107], ["Ta", 0.675, 0.1209, 0.4618], ["O", 0.4958, 0.8699, 0.6814], ["O", 0.1458, 0.4904, 0.9379], ["O", 0.8233, 0.1488, 0.5052], ["Sn", 0.0397, 0.7629, 0.0193], ["Sn", 0.9974, 0.1469, 0.8845], ["O", 0.391, 0.8577, 0.0468], ["O", 0.1978, 0.6258, 0.3249], ["Sn", 0.818, 0.9912, 0.007], ["Sn", 0.3367, 0.7921, 0.657], ["Sn", 0.0473, 0.3449, 0.2818], ["Ta", 0.2613, 0.218, 0.4426], ["O", 0.2918, 0.9416, 0.2665], ["Sn", 0.4281, 0.4854, 0.7671], ["O", 0.7741, 0.4297, 0.9324], ["O", 0.207, 0.2144, 0.274], ["Sn", 0.418, 0.2227, 0.8884], ["Sn", 0.258, 0.933, 0.4339], ["Sn", 0.7271, 0.9098, 0.2879], ["O", 0.7798, 0.2899, 0.7144], ["Sn", 0.2712, 0.4733, 0.0689], ["O", 0.1139, 0.0315, 0.8176], ["O", 0.9461, 0.3598, 0.5242], ["O", 0.1586, 0.7095, 0.9011], ["O", 0.3498, 0.0845, 0.4515], ["O", 0.6112, 0.3087, 0.1733], ["O", 0.1795, 0.7058, 0.6535], ["O", 0.3664, 0.5325, 0.9324], ["O", 0.9639, 0.0792, 0.0342], ["O", 0.9815, 0.6543, 0.504], ["O", 0.9188, 0.8492, 0.9291], ["O", 0.5669, 0.4498, 0.87], ["O", 0.2103, 0.1161, 0.0211], ["O", 0.1284, 0.0764, 0.4477], ["O", 0.5678, 0.4694, 0.6486], ["Sn", 0.9912, 0.4625, 0.0054], ["O", 0.4472, 0.1878, 0.2536], ["O", 0.4525, 0.121, 0.0379], ["O", 0.7363, 0.5148, 0.4738], ["O", 0.2866, 0.6578, 0.0955], ["O", 0.106, 0.8292, 0.4221], ["O", 0.5766, 0.9617, 0.1908], ["O", 0.979, 0.3223, 0.8827], ["O", 0.649, 0.7593, 0.2105], ["O", 0.3197, 0.8474, 0.8275], ["O", 0.119, 0.4203, 0.1429], ["O", 0.3873, 0.5617, 0.5192], ["O", 0.958, 0.6208, 0.0991], ["O", 0.543, 0.5074, 0.34], ["O", 0.1004, 0.4642, 0.6895], ["O", 0.6583, 0.9423, 0.9578], ["Sn", 0.2569, 0.9867, 0.915], ["Sn", 0.6453, 0.5726, 0.9648], ["O", 0.9865, 0.9746, 0.5895], ["O", 0.8344, 0.0721, 0.8441], ["O", 0.3528, 0.4387, 0.2301], ["O", 0.2149, 0.9296, 0.6141], ["Sn", 0.2921, 0.4993, 0.3888], ["O", 0.8605, 0.4967, 0.6736], ["Sn", 0.7104, 0.4442, 0.7535], ["Sn", 0.3474, 0.7074, 0.9306], ["Sn", 0.9565, 0.0708, 0.4191], ["Sn", 0.7958, 0.6707, 0.1611], ["O", 0.8253, 0.8889, 0.1455], ["O", 0.6423, 0.9421, 0.4475], ["O", 0.6427, 0.0575, 0.6266], ["O", 0.395, 0.6533, 0.7537], ["Sn", 0.5039, 0.3464, 0.3104], ["O", 0.7041, 0.5218, 0.1238], ["O", 0.1637, 0.3797, 0.411], ["Sn", 0.9687, 0.3542, 0.6985], ["Sn", 0.7519, 0.339, 0.0805], ["O", 0.2085, 0.2188, 0.5965]]}, "structure_after_r2scan": {"lattice_angstrom": [[11.55, 0.14, -0.364], [0.14, 11.385, 0.306], [-0.364, 0.306, 11.593]], "sites_fractional": [["Sn", 0.5643, 0.5628, 0.5026], ["O", 0.5696, 0.2111, 0.8231], ["O", 0.9696, 0.5092, 0.3487], ["Sn", 0.5668, 0.8498, 0.0621], ["O", 0.7438, 0.8535, 0.7136], ["O", 0.8875, 0.9352, 0.382], ["O", 0.0732, 0.7715, 0.2018], ["Ta", 0.8848, 0.5133, 0.5015], ["O", 0.3525, 0.3418, 0.7503], ["O", 0.6973, 0.6218, 0.793], ["O", 0.97, 0.7478, 0.7232], ["O", 0.7108, 0.0997, 0.2904], ["O", 0.0426, 0.1917, 0.7416], ["O", 0.365, 0.7928, 0.4962], ["O", 0.937, 0.5899, 0.8724], ["Sn", 0.3054, 0.1834, 0.1286], ["O", 0.9661, 0.2223, 0.3308], ["O", 0.6154, 0.2695, 0.4187], ["Sn", 0.2493, 0.7747, 0.1988], ["Sn", 0.0901, 0.6067, 0.7886], ["O", 0.3088, 0.0947, 0.8078], ["Sn", 0.5857, 0.1326, 0.1446], ["Sn", 0.701, 0.1404, 0.7573], ["O", 0.1748, 0.8752, 0.0535], ["Ta", 0.6243, 0.8718, 0.5997], ["O", 0.3285, 0.3127, 0.0087], ["O", 0.5167, 0.6959, 0.9925], ["O", 0.3828, 0.3178, 0.4271], ["O", 0.6103, 0.721, 0.5446], ["Sn", 0.0546, 0.814, 0.5923], ["Sn", 0.0317, 0.6847, 0.348], ["O", 0.7417, 0.7186, 0.9844], ["O", 0.9101, 0.3701, 0.1393], ["O", 0.725, 0.1721, 0.0521], ["Sn", 0.83, 0.7349, 0.8239], ["Sn", 0.1575, 0.0721, 0.6849], ["O", 0.8564, 0.7152, 0.3106], ["Ta", 0.6875, 0.1232, 0.4499], ["O", 0.4929, 0.8915, 0.6743], ["O", 0.1329, 0.4842, 0.9317], ["O", 0.8342, 0.1461, 0.5035], ["Sn", 0.0393, 0.7697, 0.0254], ["Sn", 0.0236, 0.1373, 0.9108], ["O", 0.3908, 0.8682, 0.0405], ["O", 0.2137, 0.633, 0.3286], ["Sn", 0.8143, 0.9948, 0.0036], ["Sn", 0.345, 0.7933, 0.6644], ["Sn", 0.0452, 0.362, 0.2806], ["Ta", 0.258, 0.2016, 0.4255], ["O", 0.3101, 0.9086, 0.2714], ["Sn", 0.4265, 0.4914, 0.7368], ["O", 0.7769, 0.4337, 0.9386], ["O", 0.2083, 0.2217, 0.2558], ["Sn", 0.4076, 0.2231, 0.8711], ["Sn", 0.2645, 0.9259, 0.4321], ["Sn", 0.7409, 0.901, 0.2904], ["O", 0.7844, 0.2909, 0.7233], ["Sn", 0.2661, 0.4706, 0.0569], ["O", 0.1089, 0.9947, 0.8386], ["O", 0.9392, 0.3606, 0.5359], ["O", 0.1508, 0.7118, 0.9122], ["O", 0.3627, 0.0761, 0.4458], ["O", 0.6007, 0.3166, 0.1651], ["O", 0.185, 0.7049, 0.6701], ["O", 0.3509, 0.5347, 0.9183], ["O", 0.9611, 0.0708, 0.0501], ["O", 0.9759, 0.6585, 0.5142], ["O", 0.9119, 0.8525, 0.9303], ["O", 0.5623, 0.4523, 0.8656], ["O", 0.1952, 0.1151, 0.0126], ["O", 0.1432, 0.0583, 0.3992], ["O", 0.5788, 0.4562, 0.6448], ["Sn", 0.98, 0.4628, 0.0036], ["O", 0.4485, 0.18, 0.24], ["O", 0.4427, 0.1183, 0.0229], ["O", 0.7285, 0.5226, 0.4562], ["O", 0.2965, 0.6475, 0.1005], ["O", 0.1114, 0.82, 0.4326], ["O", 0.5828, 0.9635, 0.1884], ["O", 0.9741, 0.3156, 0.8996], ["O", 0.6482, 0.7566, 0.2061], ["O", 0.3197, 0.8462, 0.8294], ["O", 0.1154, 0.4342, 0.1404], ["O", 0.3877, 0.5401, 0.5493], ["O", 0.9507, 0.6234, 0.0909], ["O", 0.4923, 0.515, 0.3542], ["O", 0.0859, 0.4709, 0.6922], ["O", 0.6495, 0.9577, 0.9562], ["Sn", 0.2652, 0.971, 0.9369], ["Sn", 0.6376, 0.5805, 0.9552], ["O", 0.0147, 0.992, 0.592], ["O", 0.8389, 0.0757, 0.8456], ["O", 0.3498, 0.4258, 0.2162], ["O", 0.23, 0.9314, 0.6134], ["Sn", 0.309, 0.4907, 0.393], ["O", 0.8497, 0.5023, 0.67], ["Sn", 0.7135, 0.4463, 0.7626], ["Sn", 0.3455, 0.7063, 0.938], ["Sn", 0.9736, 0.0733, 0.4262], ["Sn", 0.7959, 0.6773, 0.1541], ["O", 0.8226, 0.883, 0.1427], ["O", 0.654, 0.9419, 0.4417], ["O", 0.6452, 0.0659, 0.613], ["O", 0.4286, 0.6613, 0.7563], ["Sn", 0.4965, 0.3437, 0.299], ["O", 0.7028, 0.5248, 0.1208], ["O", 0.1732, 0.3822, 0.4048], ["Sn", 0.9675, 0.3504, 0.7125], ["Sn", 0.7483, 0.3449, 0.0897], ["O", 0.1942, 0.1987, 0.5703]]}, "run_times": ["r²SCAN and HSE06 on the channel's crystal in our DFT code (4 atoms): 11 s on 16 vCPUs (Intel Xeon).", "melt, quench and vibrations of the glass with PET-MAD, 6 runs (110 atoms): 2,074 to 2,955 s each on 4 vCPUs (AMD EPYC).", "r²SCAN relaxation of the glass in our DFT code, 6 runs (110 atoms): 148 to 590 s each on 16 vCPUs (AMD EPYC, Intel Xeon).", "levels of the glass in our DFT code, once with HSE06 and twice with dielectric-dependent PBE0, 6 runs (110 atoms): 333 to 994 s each on 16 vCPUs (AMD EPYC, Intel Xeon).", "melt and quench of the insulator on the channel with PET-MAD, 10 runs (293 atoms): 1,100 to 2,008 s each on 16 vCPUs (AMD EPYC).", "r²SCAN relaxation of the stack in our DFT code, 10 runs (383 atoms): 364 to 885 s each on 16 vCPUs (AMD EPYC, Intel Xeon)."]}